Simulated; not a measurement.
{"formula": "GdBe2B4O8(BO3)", "space_group": "Pna2_1", "property": "refractive index and optical absorption", "method": {"name": "r²SCAN by independent particles, moved to HSE06's gap, without excitons, local fields, phonons or spin–orbit coupling", "program": "dft", "known_error": "We have no test on magnets, and in our tests on 54 other crystals with direct gaps over 1.2 eV, it missed the refractive index measured below the gap by 3% on average."}, "notes": ["In a magnet one shift for all transitions is crude, and those within an ion's own shell, which colour many such crystals, are missing. r²SCAN misplaces the f levels of Gd, so the transitions from or to them are unreliable.", "The onsets share the error of HSE06's gap. In our tests on 19 crystals other than halides to which it gave over 6 eV, HSE06 missed the measured gap, mostly an edge of absorption, by 0.65 eV on average, and was usually too narrow.", "Coordinates of k are in the reciprocal axes of the conventional cell.", "The remaining notes are on the crystal's structure and ground state.", "The gap in r²SCAN is typically 20 to 30% too narrow, by our tests.", "r²SCAN can choose the wrong magnetic order, or give one to a crystal that really has none."], "caution": "The crystal's structure or ground state is in some doubt; see the notes after the results.", "structure": {"cell": {"a": 25.759, "b": 4.342, "c": 6.7}, "sites": [["Gd", "4a", 0.0805, 0.139, 0.0011], ["Be", "4a", 0.2075, 0.3353, 0.139], ["Be", "4a", 0.2097, 0.8321, 0.9158], ["B", "4a", 0.0035, 0.4578, 0.412], ["B", "4a", 0.0577, 0.9686, 0.431], ["B", "4a", 0.1302, 0.8509, 0.6595], ["B", "4a", 0.1315, 0.6247, 0.3301], ["B", "4a", 0.2485, 0.8207, 0.2796], ["O", "4a", 0.0109, 0.7733, 0.4432], ["O", "4a", 0.0439, 0.272, 0.3513], ["O", "4a", 0.0456, 0.6355, 0.9443], ["O", "4a", 0.0838, 0.0019, 0.6232], ["O", "4a", 0.0934, 0.8384, 0.2831], ["O", "4a", 0.1474, 0.4211, 0.1913], ["O", "4a", 0.1513, 0.6472, 0.5229], ["O", "4a", 0.1512, 0.9095, 0.8408], ["O", "4a", 0.2173, 0.9701, 0.1439], ["O", "4a", 0.2209, 0.4709, 0.9143], ["O", "4a", 0.2483, 0.5064, 0.2803]], "relaxed_in": "r²SCAN", "starting_structure": "a measured one from the Crystallography Open Database"}, "values": {"refractive_index_at_long_wavelengths": 1.61, "electronic_permittivity": 2.59, "refractive_index_at_589_nm": 1.62, "refractive_index_at_589_nm_by_polarisation": {"along a": 1.62, "along b": 1.63, "along c": 1.61}, "birefringence_at_long_wavelengths": 0.015, "birefringence_at_589_nm": 0.016, "abbe_number": 93, "onset_of_direct_absorption_at_1_per_μm_eV": 7.29, "onset_above_band_gap_eV": 0.24, "onset_of_direct_absorption_at_10_per_μm_eV": 9.46, "direct_absorption_at_589_nm_per_μm": 0, "efficiency_of_an_ideal_solar_cell_0.5_μm_thick_by_direct_absorption_percent": 0.0}, "ground_state": {"method": "r²SCAN", "program": "dft", "energy_above_hull_meV_per_atom": 0, "magnetic_order": "ferromagnetic", "kind_of_order_is_decided_in_this_method": false}, "notes_on_the_results": {"notes": ["Every transition is moved up by 2.40 eV, which makes the least direct gap 7.07 eV, as in HSE06. That is also its band gap, to within 0.02 eV.", "The transition across r²SCAN's least direct gap, at a point near k = (0, 0, 0.23), is forbidden or nearly so: its Kane energy 2|p|²/m is under 0.01 eV. The first transition at that point whose mean Kane energy is 1 eV or more lies 2.64 eV higher.", "The polarisations' onsets lie close together: their spread, from where one reaches 1 per μm to where all do, is 0.03 eV.", "Up to 14 eV, the mean ε₂, smoothed, has a peak of 3.2 at 12.0 eV.", "The remaining notes are on the crystal's structure and ground state.", "The magnetic order is undecided, since the lowest states are too close to rank with confidence."]}, "run_times": {"this_property": ["HSE06 single point with band energies (76 atoms, 15 k-points, bands at 6 k-points, spin-polarised): 15 min on 32 vCPUs (Intel Xeon).", "r²SCAN single point with independent-particle optics, 2 runs (76 atoms, 48 k-points, spin-polarised): 7.6 min (1 k-point for the optics, 171 empty bands) and 52 min (230 empty bands) on 16 vCPUs (AMD EPYC).", "Together these used 24 vCPU-hours."]}}